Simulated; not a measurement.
{"material": "amorphous SiO₂/largely crystalline HfO₂ with an oxide layer of 50% Ce and 50% Nb", "family": "dipole layers between amorphous silica and largely crystalline hafnia", "design": {"dopant": "Nb", "codopant": "Ce", "share": 50}, "added_cations_1e14_per_cm2": {"Ce": 3.63, "Nb": 3.63}, "method": "Learned potentials made this structure. NEP89 quenched the two films, and PET-MAD relaxed them, and then, with every mass set to 25 u, melted the middle of the stack at 5000 K, held it at 3200 K for 4.5 ps, cooled it to 1400 K in 9 ps and then to 100 K, and relaxed it. r²SCAN at 500 eV (PAW, Γ point, dipole correction) then relaxed it for up to 12 steps, towards 0.12 eV/Å. Atoms tagged 0 stayed where the potentials put them, and those tagged 2 moved as one body. The undoped stacks' and crystalline oxides' values were calculated beforehand in the DFT code, with the same PAW files. A threshold shift is the vacuum step of a blank, which is the same stack with a layer of HfO₂, less this stack's.", "check_against_measurements": "This method missed its check: for six elements, differences between mean shifts were 0.32 V off, where 0.25 was allowed and predicting no change gives 0.44. That supports a large change's direction, and not its size. The other quantities are unchecked. No measured shift was compared for Ce. No measured shift was compared for Nb.", "limits": "There is no silicon channel, gate metal or fixed charge, and the layer was put at the interface by hand. The potentials have no explicit long-range electrostatics. PET-MAD's energies favour large dipoles more than r²SCAN's do, so it probably exaggerates differences between layers. The slab's free faces can set its gap. The melt's height is fixed by an assumed volume for each oxide, which the added thickness mostly repeats.", "note": "This is one small glass. Its step scatters from glass to glass by 0.6 to 1.2 V, depending on the layer, so only the mean of many is a prediction. A state's shares are as the DFT code divides it among the atoms, and another division would give other shares.", "zero_of_the_shifts": "The blank only adds HfO₂ to HfO₂, which should shift nothing, yet its vacuum step lies 0.26 ± 0.05 V from that of the stack with no layer, for an unknown cause. So the zero of these shifts is unsure by about that much, and those from the blank were mostly more negative than the measured ones.", "threshold_shift_of_all_cells_V": {"mean": -0.477, "standard_error": 0.052, "cells": 123, "mean_from_the_stack_with_no_layer": -0.204}, "r2SCAN": {"vacuum_step_hafnia_less_silica_eV": -1.61, "slab_gap_eV": 1.154, "highest_filled_state_shares": {"Si": 0.0, "O": 0.95, "Hf": 0.05, "Nb": 0.0, "Ce": 0.0}, "lowest_empty_state_shares": {"Si": 0.0, "O": 0.05, "Hf": 0.0, "Nb": 0.0, "Ce": 0.95}, "threshold_shift_V": 0.759, "largest_force_left_eV_per_angstrom": 0.097, "dopants": {"Ce": {"effective_coordination_number": 4.98, "oxygen_bond_angstrom": 2.231, "share_of_its_oxygens_on_Si": 0.4, "share_of_its_oxygens_on_Hf": 0.55}, "Nb": {"effective_coordination_number": 4.54, "oxygen_bond_angstrom": 1.928, "share_of_its_oxygens_on_Si": 0.33, "share_of_its_oxygens_on_Hf": 0.5}}, "Si_O_Si_bridges": 40, "oxygens_on_one_Si": 17, "O_O_bonds": 0}, "structure_from_the_learned_potentials": {"cell_angstrom": [10.5, 10.5, 30.0], "elements": "Si O Si O O O O O O Si O O O O Si Si O Si O Si O O O O Si O Si Si O O Si O O Si Si Si O O O Si O Si O O O Si Si Si Si O O O O O O O O O O O Si Si O O Si O O Si O O O O O O O Hf Hf O O Hf O O O Hf O O Hf O Hf O O Hf O Hf O O Hf Hf O O Hf O O Hf O O O O Hf Hf Hf O O O O O Hf O Hf O O O O O O O O Hf Hf O O O Hf Hf Hf O O O O O O Hf Hf O O O Nb O O Nb Ce O O O Ce Nb O Ce O O O Nb O O O O Ce O O O", "tags": "00010100001101010001111001111001111101100101001000011001000111011110001111212111112121212121211111221211212122221112212222211211122122121222122211111111111111111111111111", "positions_angstrom": [[9.522, 5.212, 6.556], [1.116, 10.161, 7.767], [8.882, 2.516, 6.549], [3.812, 10.267, 12.046], [2.77, 6.05, 5.724], [6.69, 0.949, 15.376], [8.828, 3.955, 5.772], [6.67, 3.954, 9.122], [2.35, 8.626, 5.842], [1.227, 9.735, 6.177], [9.14, 5.818, 16.872], [3.98, 3.601, 12.18], [7.623, 1.512, 6.282], [4.48, 8.347, 10.178], [9.323, 7.994, 6.496], [3.463, 4.509, 9.261], [2.025, 3.406, 5.461], [4.542, 7.228, 9.007], [2.175, 1.933, 7.512], [4.843, 9.114, 11.576], [8.392, 0.928, 10.596], [2.11, 4.707, 10.112], [8.62, 2.706, 14.997], [5.944, 7.46, 8.188], [6.15, 8.318, 6.808], [6.312, 9.831, 11.408], [4.505, 5.238, 19.813], [10.115, 7.814, 9.613], [2.607, 0.886, 9.928], [8.635, 5.38, 7.924], [1.447, 2.0, 6.055], [9.846, 9.345, 10.01], [6.05, 1.953, 11.004], [1.64, 6.013, 10.968], [9.308, 5.55, 11.367], [1.157, 3.369, 14.441], [1.71, 0.561, 5.334], [4.234, 3.133, 9.594], [9.074, 6.903, 10.485], [3.375, 7.465, 6.292], [9.518, 6.581, 5.714], [7.404, 1.92, 14.263], [7.717, 8.217, 6.388], [4.473, 5.734, 9.57], [3.365, 7.484, 7.917], [2.111, 4.739, 6.437], [3.742, 6.847, 13.188], [8.258, 4.146, 8.899], [6.875, 0.624, 7.448], [3.033, 4.495, 7.733], [9.944, 7.774, 8.002], [5.924, 8.378, 16.158], [1.175, 2.62, 13.041], [5.924, 9.937, 6.9], [8.842, 2.826, 8.147], [0.101, 1.214, 9.242], [4.935, 7.755, 5.837], [0.576, 4.932, 6.936], [10.242, 9.147, 5.808], [1.101, 7.238, 10.016], [9.287, 0.263, 9.44], [5.775, 2.657, 9.556], [5.98, 1.523, 8.441], [5.781, 5.409, 18.8], [7.08, 0.76, 11.493], [8.927, 4.326, 10.364], [0.37, 5.508, 11.822], [1.67, 0.915, 8.664], [10.326, 1.927, 6.177], [8.086, 10.448, 8.294], [3.655, 6.197, 16.602], [7.656, 1.011, 12.975], [8.128, 3.89, 20.434], [6.54, 9.586, 18.68], [1.332, 4.759, 24.662], [1.292, 10.39, 19.345], [8.337, 6.204, 23.132], [2.574, 7.242, 14.234], [3.338, 4.034, 19.047], [10.104, 7.891, 20.54], [8.475, 9.062, 20.775], [10.211, 6.512, 18.98], [6.58, 2.368, 22.656], [10.0, 2.541, 20.48], [1.325, 2.316, 24.599], [4.814, 7.98, 12.743], [3.081, 3.611, 24.238], [7.714, 7.254, 18.499], [6.582, 3.618, 24.242], [1.323, 1.181, 20.987], [4.835, 10.01, 24.658], [3.106, 2.583, 20.558], [10.079, 7.611, 22.641], [3.19, 7.93, 20.555], [5.832, 2.036, 18.962], [10.379, 8.999, 18.688], [6.364, 2.334, 17.084], [4.751, 0.065, 19.191], [6.585, 10.338, 22.845], [8.338, 10.016, 24.656], [6.638, 2.66, 20.663], [3.085, 5.082, 22.846], [1.288, 6.458, 20.996], [6.934, 8.05, 20.323], [10.082, 10.337, 22.834], [9.353, 7.346, 14.895], [3.08, 2.361, 22.65], [1.348, 3.694, 20.672], [4.835, 0.953, 23.136], [10.085, 8.865, 24.224], [1.333, 0.95, 23.123], [10.074, 2.365, 22.644], [8.086, 1.266, 17.403], [10.487, 1.44, 18.816], [4.709, 1.176, 20.991], [8.333, 2.323, 24.608], [4.835, 6.2, 23.135], [1.538, 4.656, 17.286], [3.086, 8.863, 24.228], [6.595, 7.616, 22.65], [3.088, 7.61, 22.646], [3.087, 10.334, 22.838], [4.829, 4.762, 24.666], [10.045, 3.996, 18.936], [2.916, 1.41, 18.854], [1.334, 7.568, 24.594], [4.856, 3.88, 20.826], [1.366, 5.19, 19.316], [8.358, 5.326, 18.944], [8.345, 7.572, 24.606], [6.584, 5.089, 22.852], [8.313, 6.465, 20.882], [8.333, 0.957, 23.13], [1.334, 6.196, 23.128], [1.913, 6.114, 15.693], [4.828, 2.318, 24.612], [3.71, 1.988, 14.138], [4.84, 7.569, 24.604], [8.334, 4.766, 24.663], [10.084, 5.083, 22.842], [3.054, 9.375, 18.988], [6.59, 8.866, 24.234], [10.08, 3.612, 24.234], [1.336, 10.01, 24.649], [7.086, 5.521, 15.175], [2.575, 4.196, 14.816], [6.781, 9.839, 16.778], [3.198, 6.341, 19.288], [8.302, 1.42, 20.99], [9.633, 7.696, 17.218], [2.939, 3.009, 16.983], [4.925, 3.599, 16.257], [7.623, 3.853, 17.609], [0.874, 7.551, 16.62], [2.92, 1.66, 11.969], [4.54, 3.65, 13.901], [0.189, 4.706, 14.751], [9.592, 2.647, 17.044], [8.57, 9.17, 16.611], [2.902, 6.438, 11.85], [8.53, 5.474, 12.78], [8.866, 5.662, 14.686], [4.807, 6.399, 21.016], [6.34, 3.084, 13.842], [1.048, 2.363, 15.758], [4.611, 5.657, 13.902], [5.667, 6.147, 16.596], [4.996, 8.931, 20.539], [5.126, 0.531, 17.19], [1.34, 9.008, 20.833]]}, "structure_after_r2SCAN": {"cell_angstrom": [10.5, 10.5, 30.0], "elements": "Si O Si O O O O O O Si O O O O Si Si O Si O Si O O O O Si O Si Si O O Si O O Si Si Si O O O Si O Si O O O Si Si Si Si O O O O O O O O O O O Si Si O O Si O O Si O O O O O O O Hf Hf O O Hf O O O Hf O O Hf O Hf O O Hf O Hf O O Hf Hf O O Hf O O Hf O O O O Hf Hf Hf O O O O O Hf O Hf O O O O O O O O Hf Hf O O O Hf Hf Hf O O O O O O Hf Hf O O O Nb O O Nb Ce O O O Ce Nb O Ce O O O Nb O O O O Ce O O O", "tags": "00010100001101010001111001111001111101100101001000011001000111011110001111212111112121212121211111221211212122221112212222211211122122121222122211111111111111111111111111", "positions_angstrom": [[9.522, 5.212, 6.556], [1.116, 10.161, 7.767], [8.882, 2.516, 6.549], [3.72, 10.268, 12.06], [2.77, 6.05, 5.724], [6.395, 0.957, 15.332], [8.828, 3.955, 5.772], [6.67, 3.954, 9.122], [2.35, 8.626, 5.842], [1.227, 9.735, 6.177], [8.782, 5.912, 16.8], [3.685, 3.533, 12.164], [7.623, 1.512, 6.282], [4.449, 8.349, 10.184], [9.323, 7.994, 6.496], [3.442, 4.515, 9.264], [2.025, 3.406, 5.461], [4.542, 7.228, 9.007], [2.175, 1.933, 7.512], [4.768, 9.125, 11.582], [8.375, 0.886, 10.631], [2.069, 4.705, 10.097], [8.307, 2.767, 14.993], [5.944, 7.46, 8.188], [6.15, 8.318, 6.808], [6.233, 9.85, 11.43], [4.09, 5.368, 19.761], [10.092, 7.822, 9.605], [2.588, 0.882, 9.947], [8.635, 5.38, 7.924], [1.447, 2.0, 6.055], [9.851, 9.353, 10.02], [6.052, 1.986, 10.989], [1.578, 6.0, 10.947], [9.252, 5.574, 11.347], [0.843, 3.452, 14.421], [1.71, 0.561, 5.334], [4.225, 3.149, 9.578], [9.033, 6.923, 10.464], [3.375, 7.465, 6.292], [9.518, 6.581, 5.714], [7.134, 1.935, 14.239], [7.717, 8.217, 6.388], [4.443, 5.744, 9.594], [3.365, 7.484, 7.917], [2.111, 4.739, 6.437], [3.592, 6.893, 13.198], [8.258, 4.146, 8.899], [6.875, 0.624, 7.448], [3.033, 4.495, 7.733], [9.944, 7.774, 8.002], [5.53, 8.407, 16.097], [0.86, 2.662, 13.049], [5.924, 9.937, 6.9], [8.842, 2.826, 8.147], [0.096, 1.212, 9.258], [4.935, 7.755, 5.837], [0.576, 4.932, 6.936], [10.242, 9.147, 5.808], [1.066, 7.233, 10.008], [9.274, 0.263, 9.447], [5.757, 2.669, 9.542], [5.98, 1.523, 8.441], [5.372, 5.505, 18.749], [7.026, 0.769, 11.482], [8.912, 4.327, 10.369], [0.31, 5.515, 11.821], [1.67, 0.915, 8.664], [10.326, 1.927, 6.177], [8.086, 10.448, 8.294], [3.324, 6.14, 16.582], [7.539, 1.038, 12.99], [7.698, 4.011, 20.377], [6.112, 9.665, 18.626], [0.898, 4.901, 24.6], [0.878, 10.518, 19.288], [7.903, 6.346, 23.07], [2.406, 7.325, 14.221], [2.931, 4.156, 19.002], [9.668, 8.032, 20.484], [8.032, 9.178, 20.673], [9.79, 6.643, 18.918], [6.146, 2.511, 22.594], [9.567, 2.674, 20.434], [0.891, 2.458, 24.538], [4.702, 8.001, 12.773], [2.646, 3.754, 24.177], [7.278, 7.334, 18.405], [6.148, 3.761, 24.181], [0.906, 1.319, 20.924], [4.401, 10.152, 24.597], [2.681, 2.705, 20.513], [9.644, 7.753, 22.579], [2.764, 8.067, 20.501], [5.394, 2.17, 18.886], [9.989, 9.118, 18.604], [6.016, 2.383, 17.025], [4.345, 0.184, 19.123], [6.151, 10.48, 22.784], [7.903, 10.158, 24.595], [6.207, 2.789, 20.602], [2.651, 5.225, 22.785], [0.86, 6.6, 20.927], [6.493, 8.15, 20.255], [9.647, 10.48, 22.773], [9.104, 7.474, 14.854], [2.645, 2.504, 22.589], [0.929, 3.831, 20.618], [4.401, 1.095, 23.075], [9.65, 9.007, 24.163], [0.898, 1.092, 23.062], [9.639, 2.507, 22.583], [7.729, 1.374, 17.393], [10.092, 1.588, 18.76], [4.281, 1.307, 20.918], [7.899, 2.465, 24.546], [4.401, 6.343, 23.073], [1.147, 4.763, 17.24], [2.652, 9.006, 24.167], [6.161, 7.759, 22.588], [2.654, 7.752, 22.584], [2.652, 10.476, 22.776], [4.395, 4.904, 24.605], [9.628, 4.132, 18.894], [2.498, 1.553, 18.772], [0.9, 7.71, 24.532], [4.424, 4.02, 20.79], [0.936, 5.328, 19.28], [7.932, 5.44, 18.888], [7.91, 7.715, 24.545], [6.15, 5.231, 22.791], [7.892, 6.59, 20.812], [7.898, 1.099, 23.068], [0.9, 6.338, 23.066], [1.604, 6.21, 15.63], [4.393, 2.461, 24.55], [3.392, 1.99, 14.165], [4.406, 7.711, 24.543], [7.9, 4.909, 24.602], [9.649, 5.225, 22.781], [2.635, 9.512, 18.931], [6.156, 9.008, 24.173], [9.646, 3.755, 24.173], [0.901, 10.152, 24.588], [6.796, 5.638, 15.054], [2.276, 4.262, 14.772], [6.386, 9.868, 16.72], [2.78, 6.464, 19.245], [7.872, 1.555, 20.919], [9.306, 7.79, 17.144], [2.591, 3.164, 16.979], [4.59, 3.655, 16.186], [7.212, 3.968, 17.525], [0.573, 7.621, 16.603], [2.613, 1.569, 12.044], [4.235, 3.646, 13.877], [-0.099, 4.808, 14.722], [9.233, 2.774, 17.023], [8.176, 9.229, 16.55], [2.813, 6.449, 11.854], [8.419, 5.554, 12.732], [8.589, 5.792, 14.638], [4.408, 6.545, 20.944], [6.035, 3.057, 13.815], [0.723, 2.484, 15.766], [4.387, 5.662, 13.929], [5.356, 6.155, 16.511], [4.565, 9.064, 20.481], [4.756, 0.612, 17.118], [0.909, 9.152, 20.778]]}, "run_times": ["melt and quench of 2 cells with the learned potential PET-MAD, 64 runs (170 atoms): 2,594 to 6,460 s each on 4 vCPUs (AMD EPYC, Intel Xeon).", "r²SCAN relaxation, 128 runs (170 atoms): 470 to 13,228 s each on 16 vCPUs (AMD EPYC, Intel Xeon).", "HSE06 single point, 4 runs (170 atoms): 803 to 1,091 s each on 16 vCPUs (AMD EPYC)."]}